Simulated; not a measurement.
{"formula": "KIr(HF2)F4", "space_group": "P1", "property": "band gap", "method": {"name": "HSE06, without phonons or spin–orbit coupling", "program": "The DFT code (and the DFT code for the ground state's spin–orbit coupling)", "known_error": "In our one test on a magnet of a 4d or 5d metal HSE06's gap was about 2 eV wider than the measured one, and in 44 magnetic insulators of 3d metals it missed by 0.7 eV on average."}, "notes": ["Spin–orbit coupling, which is left out, may change this gap.", "An atomic sphere holds only a third to three quarters of a 4d or 5d ion's spin.", "Coordinates of k are in the reciprocal axes of the conventional cell.", "The remaining notes are on the crystal's structure and ground state.", "The magnetic orders were compared without spin–orbit coupling, which is strong on Ir, and can change which is lowest.", "r²SCAN can choose the wrong magnetic order, or give one to a crystal that really has none."], "caution": "The crystal's structure or ground state is in some doubt; see the notes after the results.", "structure": {"cell": {"a": 5.006, "b": 5.476, "c": 5.393, "alpha": 91.67, "beta": 95.72, "gamma": 118.59}, "sites": [["K", "1a", 0, 0, 0], ["Ir", "1a", 0.8174, 0.3827, 0.5447], ["H", "1a", 0.3195, 0.8748, 0.5397], ["F", "1a", 0.1442, 0.711, 0.3981], ["F", "1a", 0.4952, 0.0538, 0.6903], ["F", "1a", 0.5778, 0.2533, 0.2212], ["F", "1a", 0.6341, 0.6053, 0.627], ["F", "1a", 1.0064, 0.1591, 0.4742], ["F", "1a", 1.062, 0.5101, 0.8673]], "relaxed_in": "r²SCAN", "starting_structure": "a calculated one from the Alexandria database"}, "values": {"band_gap_eV": 2.47, "gap_type": "direct", "valence_top_at": "zone-boundary point k = (−0.5, 0.5, 0.5)", "conduction_bottom_at": "zone-boundary point k = (−0.5, 0.5, 0.5)", "least_direct_gap_eV": 2.47, "band_gap_with_spin_orbit_eV": null, "sizes_of_the_largest_moments_within_atomic_spheres_μB": {"Ir": 0.52}}, "ground_state": {"method": "r²SCAN", "program": "The DFT code, and the DFT code for spin–orbit coupling, in r²SCAN's locally collinear form", "energy_above_hull_meV_per_atom": 27, "band_gap_eV": 0.89, "band_gap_with_spin_orbit_eV": 0.85, "magnetic_order": "ferromagnetic", "kind_of_order_is_decided_in_this_method": false}, "notes_on_the_results": {"notes": ["Both edges belong to the minority spin.", "HSE06 with spin–orbit coupling isn't set up here for magnets. The change that the coupling makes in r²SCAN would leave a gap of 2.44 eV, but what it does to this partly filled shell there needn't hold in HSE06.", "The remaining notes are on the crystal's structure and ground state.", "The crystal's relaxation moved far from the starting structure.", "The magnetic order is undecided, since the lowest states are too close to rank with confidence.", "The gap depends on the order: in r²SCAN and on the same k-points, another state, with opposed spins and no net moment, has a gap that is 0.08 eV wider.", "The two runs' gaps are 0.88 eV with the coupling and 0.91 eV without it, and the gap that is given adds that change to the ground state's own. The spins' common axis was held where it started, and another may be lower in energy.", "With spin–orbit coupling, Ir's spin density can point many ways within each atom, and r²SCAN has no unique form for that. The run with it takes the locally collinear form, which follows the spin's direction at each point. The gap and Ir's spin can depend strongly on that choice, and on the code. The projected form, which is the DFT code's default and takes only the spin along one axis, tends to give narrower gaps, and the multicollinear form wider ones. None is known to be the most accurate."]}, "run_times": {"this_property": ["HSE06 single point with band energies (9 atoms, 60 k-points, bands at 8 k-points, spin-polarised): 47 s on 16 vCPUs (Intel Xeon)."]}}